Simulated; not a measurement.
{"formula": "Sc7Ge2Te2", "space_group": "Imm2", "property": "orbital make-up of the electronic states", "method": {"name": "r²SCAN, with Löwdin's projections of the states", "program": "our DFT code", "known_error": "In our tests on 61 crystals, our DFT code and VASP agreed within 0.05 eV on a centre and 1 point on a share nine times in ten, but another choice of orbitals often changes a share by 10 to 60% of itself, and typically moves a centre by 0.1 eV, or by 0.3 for an early metal's d and 0.7 for a metal's p."}, "notes": ["Our DFT code projects the states on free atoms' orbitals, made orthogonal by Löwdin's method, and our own script averages over energy, so counts and shares are approximate.", "A shell's centre is the mean energy of the middle 80% of its filled states, over all its element's atoms, and its marks are the means around their 10% and 90% points. Its count includes its share of the bonds, so a formally empty shell has one too.", "Energies are from the Fermi level, and states are counted down to −17 eV. A shell may have gaps between its marks, so its centre is a mean and needn't be a level. Weight in a distant band can pull a mark far out, and the centre too.", "Densities of states are of both spins, and are converged to about 5%, except beside narrow peaks and in dips. Those at the Fermi level are averaged over about 0.1 eV, so beside a steep edge they take in its tail.", "The rest of the states lies in shells that aren't named, such as most elements' outer s, or in no orbital, as between the atoms. Most metals' empty p shells aren't projected on, so their neighbours' counts and shares take in part of that weight.", "The d shell of Sc is wide enough to take in part of the neighbours' states, so its weight in the filled states and at the Fermi level can be too high.", "These states are calculated without spin–orbit coupling, which would split Te 5p.", "The remaining notes are on the crystal's structure and ground state.", "r²SCAN can give a metal moments that are too large, or that the real one lacks, and can choose the wrong order."], "structure": {"cell": {"a": 4.012, "b": 13.912, "c": 8.841}, "sites": [["Sc", "2a", 0, 0, 0], ["Sc", "4d", 0, 0.1297, 0.403], ["Sc", "4d", 0, 0.3171, 0.6139], ["Sc", "4d", 0, 0.3482, 0.2426], ["Ge", "4d", 0, 0.2349, 0.9222], ["Te", "2a", 0, 0, 0.6609], ["Te", "2b", 0, 0.5, 0.7604]], "relaxed_in": "r²SCAN", "starting_structure": "a calculated one from the Alexandria database"}, "values": {"filled_shells": {"Sc 3d": {"electrons_per_atom": 1.9, "centre_eV": -1.54, "lower_mark_eV": -5.5, "upper_mark_eV": -0.2}, "Ge 4s": {"electrons_per_atom": 1.4, "centre_eV": -8.83, "lower_mark_eV": -9.2, "upper_mark_eV": -7.4}, "Ge 4p": {"electrons_per_atom": 3.5, "centre_eV": -2.52, "lower_mark_eV": -4.0, "upper_mark_eV": -1.7}, "Te 5s": {"electrons_per_atom": 1.7, "centre_eV": -12.7, "lower_mark_eV": -13.1, "upper_mark_eV": -11.5}, "Te 5p": {"electrons_per_atom": 4.6, "centre_eV": -4.44, "lower_mark_eV": -5.6, "upper_mark_eV": -2.8}}, "states_at_the_fermi_level_per_eV_per_atom": 0.55, "mean_states_per_eV_per_atom_in_ranges_from_the_fermi_level": {"−1.5 to 0 eV": 0.56, "−0.3 to 0 eV": 0.87, "0 to 0.3 eV": 0.55, "0 to 1.5 eV": 0.82}, "shares_at_the_fermi_level_percent": {"Sc 3d": 84, "Ge 4p": 3, "Te 5p": 2, "the rest": 11}, "states_at_the_fermi_level_per_eV_per_atom_of_its_element": {"Sc 3d": 0.72, "Ge 4s": 0.008, "Ge 4p": 0.098, "Te 5s": 0.006, "Te 5p": 0.057}}, "ground_state": {"method": "r²SCAN", "program": "our DFT code", "energy_above_hull_meV_per_atom": 41, "magnetic_order": "antiferromagnetic"}, "notes_on_the_results": {"notes": ["Within 1.5 eV of the Fermi level the density of states, per eV and atom and averaged over about 0.1 eV, is highest (1.40) at +0.55 eV. It stays above half of that from +0.33 to +1.03 eV. Within 1.5 eV of the Fermi level it is lowest (0.025) at −1.15 eV."]}, "run_times": {"this_property": ["Our DFT code, r²SCAN single point with density of states (22 atoms, 5×5×5 k-mesh, 9×9×9 k-mesh for the density of states, spin-polarised): 8.0 min on 16 vCPUs (AMD EPYC)."]}}